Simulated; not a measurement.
{"formula": "CoVS2", "space_group": "Pnma", "property": "plasma frequency and Fermi velocity", "method": {"name": "r²SCAN", "program": "The DFT code and BoltzTraP2 26.3.1", "known_error": "In our tests on 28 metals, its plasma frequencies missed the measured ones by 13% in the median and were mostly too high, most of all in the magnets Fe and FeSn, at 1.7 and 2.6 times the measured."}, "notes": ["BoltzTraP2 interpolated the bands from 378 irreducible k-points. The sums over the Fermi surface are at 300 K, without spin–orbit coupling. The plasma frequency is Drude's, unscreened. All electrons are taken to have one mean free path λ, which isn't calculated. Correlations that make electrons heavier are left out.", "These are the figures of the magnetic order that is given, and can change much with that order.", "The remaining notes are on the crystal's structure and ground state.", "Without a U, r²SCAN can turn an insulating sulfide or selenide with moments into a metal, as r²SCAN did GaV₄S₈ in our tests, though most such metals had no gap in HSE06 either.", "r²SCAN can give a metal moments that are too large, or that the real one lacks, and can choose the wrong order.", "r²SCAN puts the magnetic metals Cr, Fe and Co too low in energy beside many of their compounds, so this crystal's energy above the hull may be too high."], "structure": {"cell": {"a": 5.848, "b": 3.311, "c": 12.701}, "sites": [["Co", "4c", 0.1207, 0.25, 0.1413], ["V", "4c", 0.2482, 0.25, 0.9347], ["S", "4c", 0.1674, 0.25, 0.5745], ["S", "4c", 0.2701, 0.25, 0.3064]], "relaxed_in": "r²SCAN", "starting_structure": "a calculated one from the Alexandria database"}, "values": {"plasma_frequency_eV": 1.66, "rms_fermi_velocity_1e5_m_per_s": 2.09, "resistivity_times_mean_free_path_1e-16_ohm_m2": 40.0, "lowest_plasma_frequency_eV": 0.62, "highest_plasma_frequency_eV": 2.66, "resistivity_times_mean_free_path_along_best_axis_1e-16_ohm_m2": 15.3, "resistivity_times_mean_free_path_along_worst_axis_1e-16_ohm_m2": 323, "spin_polarisation_of_current_percent": 54}, "ground_state": {"method": "r²SCAN", "program": "dft", "energy_above_hull_meV_per_atom": 172, "magnetic_order": "ferrimagnetic"}, "notes_on_the_results": {"notes": ["The plasma frequency is 2.66 eV along b, 0.89 along a and 0.62 along c, with a root mean square of 1.66.", "The resistivity times λ is 15.3 × 10⁻¹⁶ Ω m² along b, 151 along a and 323 along c, with a harmonic mean of 40.0.", "The mean plasma frequency is 1.45 eV for the majority spin and 0.80 eV for the minority spin, which add in squares. In these sums the two spins have 0.35 and 0.02 states per eV and atom, with root-mean-square velocities of 1.88 and 4.51 × 10⁵ m/s. With one relaxation time, the current's spin polarisation is 54%, in favour of the majority spin."]}, "run_times": {"this_property": ["r²SCAN single point with band energies, 5 runs (16 atoms, 360 k-points, spin-polarised): from 27 s (bands at 70 k-points) to 46 s (bands at 378 k-points) on 16 vCPUs (AMD EPYC), summing to 3.2 min.", "BoltzTraP2, band interpolation and Boltzmann transport, 3 runs (16 atoms, 15 bands): from 4 s (160 irreducible k-points) to 6 s (378 irreducible k-points) on 4 vCPUs (AMD EPYC), summing to 15 s.", "Together these used 53 vCPU-minutes."]}}